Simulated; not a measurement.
{"formula": "Y6CuTe2", "space_group": "P-62m", "property": "relaxed structure and formation energy", "method": {"name": "r²SCAN+rVV10", "program": "dft", "known_error": "On compounds with a large volume per atom in our tests, it missed measured formation enthalpies by 0.06 eV per atom and volumes by 1.7% on average. Its competing phases and elements may have used any of our builds. Put on one zero, their energies agreed within 0.13 meV per atom in nine of ten, but about one magnetic run in fifty ended in another state."}, "notes": ["A learned potential took the relaxation's first steps, and DFT finished it. No distortion of lower symmetry was looked for, except any that an order of spins or orbitals brings, so the crystal may be unstable against one.", "The values with spin–orbit coupling rest on a further run, with no atom moved and the spins started along c. All the others leave it out.", "The hull is built from a list of measured and predicted phases of these elements, in the same method. Most of those were relaxed by a learned potential and then loosely by DFT, which in a few left the potential's cell as it was.", "In our tests the cohesive energies of 22 transition metals missed by 0.4 eV per atom on average, and a compound carries its elements' errors in proportion.", "The states at the Fermi level are averaged over about 0.1 eV.", "A label such as Y1 counts that element's sites, in the structure's order.", "The formation energy is relative to hcp Y (ferromagnetic in r²SCAN+rVV10, unlike the real metal; the moments lower that metal by about 40 meV per Y atom), fcc Cu and trigonal Te."], "caution": "Some of these results are doubtful; see the notes after them.", "structure": {"cell": {"a": 8.37, "c": 3.978}, "sites": [["Y", "3f", 0.4039, 0, 0], ["Y", "3g", 0.7574, 0, 0.5], ["Cu", "1a", 0, 0, 0], ["Te", "2d", "1/3", "2/3", 0.5]], "relaxed_in": "r²SCAN+rVV10", "before_relaxation": {"source": "a calculated one from the Alexandria database", "space_group": "P-62m", "cell": {"a": 8.446, "c": 3.968}, "sites": [["Y", "3f", 0.4037, 0, 0], ["Y", "3g", 0.7558, 0, 0.5], ["Cu", "1a", 0, 0, 0], ["Te", "2d", "1/3", "2/3", 0.5]]}}, "values": {"formation_energy_eV_per_atom": -0.753, "energy_above_hull_meV_per_atom": 21, "cohesive_energy_eV_per_atom": 4.66, "band_gap_eV": 0.0, "states_at_fermi_level_per_eV_per_atom": 0.78, "unenhanced_sommerfeld_coefficient_mJ_per_K2_per_mol_of_atoms": 1.84, "density_g_per_cm3": 5.86, "volume_Å3_per_atom": 26.82, "magnetic_order": "ferrimagnetic", "kind_of_order_is_decided_in_this_method": false, "net_moment_μB_per_formula_unit": 0.86, "formation_energy_with_spin_orbit_eV_per_atom": -0.749, "band_gap_with_spin_orbit_eV": 0.0, "dimensions_of_bonding": 3, "is_polar": false, "nearest_neighbours_Å": {"Y–Cu": 2.84, "Y–Te": 3.23}, "neighbours": {"Y1": "4 Te at 3.23 Å, 1 Cu at 3.38 Å and 6 Y (4 at 3.56 and 2 at 3.57 Å)", "Y2": "2 Cu at 2.84 Å (89° apart), 2 Te at 3.24 Å and 8 Y (2 at 3.52, 4 at 3.56 and 2 at 3.57 Å)", "Cu": "9 Y (6 at 2.84 and 3 at 3.38 Å)", "Te": "9 Y (6 at 3.23 and 3 at 3.24 Å)"}, "shortest_distances_of_other_pairs_Å": {"Cu–Cu": 3.98}, "lowest_mixture_of_other_formulas": [{"formula": "Y7Cu2Te2", "space_group": "Imm2", "share_of_atoms": 0.599, "formation_energy_eV_per_atom": -0.678, "structure_is_from": "Alexandria"}, {"formula": "Y8Te3", "space_group": "C2/m", "share_of_atoms": 0.374, "formation_energy_eV_per_atom": -0.882, "structure_is_from": "the Materials Project"}, {"formula": "Y6CuTe5", "space_group": "C2/m", "share_of_atoms": 0.027, "formation_energy_eV_per_atom": -1.382, "structure_is_from": "Alexandria"}], "energy_above_that_mixture_meV_per_atom": 21}, "notes_on_the_results": {"notes": ["Through its 4 Te, Y1 shares edges with 8 Y, and corners with 16 Y (Y–Te–Y 67 to 142°). Through its 2 Te, Y2 shares edges with 2 Y, and corners with 12 Y (Y–Te–Y 67 to 142°). That count leaves out Cu.", "Another structure of this formula, one built by analogy with a form of Lu₆CuTe₂, in space group Pnma, lies 16 meV per atom below the crystal. That structure has a formation energy of −0.769 eV per atom and 28.0 Å³ per atom, and is listed with 36 atoms in its primitive cell. On its own mesh of k-points, that structure's gap is zero in r²SCAN+rVV10 (a full calculation may find another magnetic order, and a gap that differs by about 1 eV).", "The relaxed crystal is itself among the listed phases, one from Alexandria.", "The magnetic order is undecided, since the lowest states are too close to rank with confidence. DFT often gives a metal weak moments that the real one lacks, so this one's may not be real.", "In its magnetic order, a distortion strains the crystal by up to 0.4% and shifts atoms by up to 0.03 Å, which is averaged out in the structure that is given. Before that averaging, 2/3 of Y1 has 4 Te at 3.24 Å and 1/3 has 4 Te at 3.21 Å.", "Its states at the Fermi level have no value with spin–orbit coupling, since the ground state and the further runs with it and without it don't all have the same net moment, which may or may not be the coupling's doing."]}, "run_times": {"relaxation_and_ground_state": ["The learned potential PET-MAD, first guess at the structure, which DFT may not use (9 atoms): 14 s on 4 vCPUs (AMD EPYC).", "r²SCAN+rVV10 single point, 6 runs (9 atoms): from 8 s (225 k-points, light settings) to 60 s (250 k-points, spin-polarised, light settings) on 4 vCPUs (AMD EPYC), summing to 3.1 min.", "r²SCAN+rVV10 single point, 14 runs (spin-polarised): from 13 s (9 atoms, 324 k-points, light settings) to 99 s (18 atoms, 234 k-points) on 16 vCPUs (AMD EPYC), summing to 9.3 min.", "r²SCAN+rVV10 relaxation, 5 runs (spin-polarised): from 34 s (9 atoms, 250 k-points, 5 steps) to 2.2 min (18 atoms, 84 k-points, 5 steps) on 16 vCPUs (AMD EPYC), summing to 6.0 min.", "r²SCAN+rVV10 single point with band energies (9 atoms, 468 k-points, bands at 164 k-points, spin-polarised): 66 s on 16 vCPUs (AMD EPYC).", "r²SCAN+rVV10 single point with density of states (9 atoms, 84 k-points, 672-point k-mesh for the density of states, spin-polarised): 34 s on 16 vCPUs (AMD EPYC).", "r²SCAN+rVV10+SOC single point with density of states (9 atoms, 84 k-points, 672-point k-mesh for the density of states): 83 s on 16 vCPUs (AMD EPYC).", "Together these used 5.1 vCPU-hours."]}}